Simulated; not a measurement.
{"formula": "AgAuTeSe3", "space_group": "P2_1/m", "property": "point defect", "of": {"defect": "I on Se's site", "site": ["Se", "4f", 0.0628, 0.0102, 0.2923]}, "method": {"name": "r²SCAN+rVV10 supercell at one k-point, searched from several starting structures in PBEsol, corrected for its size, and set against HSE06's band edges", "program": "VASP 6.6.1, with our DFT code for the band edges and the permittivity, and pydefect 0.10.1 for the correction", "known_error": "Twenty donors' levels were 0.15 eV from measured ones on average, but the seven deeper than 0.1 eV were 0.4 off and the worst 1.4; formation energies were 0.5 eV off for Schottky and Frenkel pairs, nearly all in halides, and a like calculation of neutral oxygen vacancies was 0.8 eV off; those tests had no host whose gap r²SCAN closes."}, "notes": ["I₂ is taken as no richer than at 1000 K and 1 bar, and all else is at 0 K.", "The remaining notes are on the crystal's structure and ground state.", "r²SCAN+rVV10 puts Cu's and Ag's filled d levels too high, so such a compound's gap is typically 0.6 to 1.1 eV too narrow, and can close."], "caution": "Some of these results are doubtful; see the notes after them.", "values": {"host_band_gap_eV": 0.22, "stable_charges": [1, 0], "further_charges_may_be_stable": true, "transition_levels": [{"charges": "+1/0", "above_valence_band_eV": 0.2, "below_conduction_band_eV": 0.02, "kind": "shallow donor"}], "formation_energy_with_fermi_level_at_valence_band_top_eV": {"+1": 1.42, "0": 1.62}, "formation_energy_with_fermi_level_in_mid_gap_eV": 1.53, "growth_for_these_energies": {"favours_the_defect": "most", "chemical_potentials_from_elements_at_0_K_eV": {"I": -1.06, "Se": -0.05}, "in_equilibrium_with": ["the phases into which the crystal would decompose, in its place", "I₂ gas at 1000 K and 1 bar", "solid AgSe₂ (structure by analogy)", "solid Ag₂Se from the Materials Project"]}}, "structure": {"cell": {"a": 4.437, "b": 7.856, "c": 8.646, "beta": 96.69}, "sites": [["Ag", "2e", 0.4893, 0.25, 0.6482], ["Au", "2a", 0, 0, 0], ["Te", "2e", 0.3828, 0.25, 0.9502], ["Se", "2e", 0.3977, 0.25, 0.35], ["Se", "4f", 0.0628, 0.0102, 0.2923]], "relaxed_in": "r²SCAN+rVV10", "starting_structure": "a calculated one, made by putting other elements into a structure from the Materials Project or the Crystallography Open Database and relaxing it with the learned potential PET-OMat"}, "ground_state": {"method": "r²SCAN+rVV10", "program": "our DFT code", "energy_above_hull_meV_per_atom": 36, "magnetic_order": "none"}, "notes_on_the_results": {"notes": ["Charges from +3 to −1 were calculated, in a supercell of 48 atoms whose images lie 11.6 Å apart. There, at one mean-value k-point, away from Γ, VASP relaxed 16 defect structures with PBEsol, and then, with r²SCAN+rVV10, the best at each charge that the defect held. A relaxation stops, often at its first step in the second functional, once it is predicted to gain under 4 meV more in the first or 8 meV in the second, and that gain is counted. One that runs out of steps may have up to 50 meV left. The size correction (after Kumagai and Oba) uses a static permittivity of 11 to 28 by axis, from our DFT code's perturbation theory with r²SCAN. That functional gives this crystal next to no gap, so the permittivity is a rough one, from a coarse k-mesh that avoids the points of high symmetry, and with the response to a field in HSE06. Of two sites it is on the one that is lowest at a charge of +1, by 0.06 eV in PBEsol. Its other charges were started only there, and on another site its levels may differ.", "Aligned by the mean electrostatic potential, HSE06's valence-band top lies 0.25 eV below r²SCAN+rVV10's, and its conduction-band bottom 0.07 eV above r²SCAN+rVV10's, whose bands overlap by 0.10 eV with the supercell's settings. Since its bands meet or nearly do, r²SCAN+rVV10's edges needn't be the same states as HSE06's, so whatever rests on them is rough. Spin–orbit coupling is left out, and may narrow that gap by up to a few tenths of an eV. Unless it is said below, a deep level stays put while those edges move, so its depth changes by that edge's shift.", "The level (+1/0) is shallow: no deeper state of its electron was found by a search that began in PBEsol, and a hydrogen-like model with a calculated band mass of 0.39 free-electron masses binds it by roughly 0.02 eV.", "At a charge of +1, it has 1 Au at 2.71 Å, 1 Se at 2.91 Å and 2 Ag at 3.10 to 3.22 Å, where Se had 1 Se at 2.42 Å, 1 Au at 2.51 Å and 2 Ag at 2.86 to 3.28 Å.", "These energies put the crystal 36 meV per atom above its competing phases of other formulas, so it is taken as level with them, which narrows the chemical potentials' range or fixes them.", "At a charge of −1 the extra electrons spread widely from each of the search's usual starting structures that settled in PBEsol, whose conduction band lies too low. So four distorted starting structures were relaxed again at a k-point where that band lies 0.17 eV higher. The lowest structure that kept those electrons localised wasn't the best at that charge back at the usual k-point. A DX centre isn't ruled out.", "With so narrow a gap in r²SCAN the bands are far from parabolic, so the band mass is rough, and so is a shallow level's depth. Only the nearest neighbours are listed, so longer bonds may be left out."]}, "run_times": {"this_property": ["Our DFT code, r²SCAN single point, 2 runs (12 atoms): 9 s (45 k-points) and 44 s (300 k-points) on 4 vCPUs (Intel Xeon 6975P-C).", "Our DFT code, r²SCAN single point with band energies, 3 runs (12 atoms): from 22 s (160 k-points, bands at 10 k-points) to 40 s (160 k-points, bands at 248 k-points) on 4 vCPUs, summing to 85 s.", "Our DFT code, HSE06 single point with band energies (12 atoms, 54 k-points, bands at 7 k-points): 5.2 min on 16 vCPUs (Intel Xeon Platinum 8488C).", "Our DFT code, HSE06 single point (12 atoms, 54 k-points): 3.8 min on 16 vCPUs (AMD EPYC).", "Our DFT code, r²SCAN DFPT permittivity and Born charges with their ground state, stopped by an error (12 atoms, 45 k-points): 8.2 min on 16 vCPUs (Intel Xeon).", "Our DFT code, HSE06 DFPT permittivity and Born charges with their ground state (12 atoms, 45 k-points): 31 min on 32 vCPUs (AMD EPYC).", "Our DFT code, r²SCAN DFPT Γ-point phonons with their ground state (12 atoms, 45 k-points): 69 min on 4 vCPUs (Intel Xeon 6975P-C).", "pydefect, finite-size charge corrections, 16 runs: 1 to 3 s each on 4 vCPUs, summing to 34 s.", "Its runs, timed or not, include those on the perfect crystal, and any on an element, but not those behind its hull of competing phases."]}}